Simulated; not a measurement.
{"formula": "SrCa3S4", "space_group": "Cmmm", "property": "lattice thermal conductivity", "of": {"temperature_K": 300}, "method": {"name": "the phonons' Boltzmann equation with three-phonon, four-phonon and isotope scattering, and wave-like tunnelling between branches, on forces from r²SCAN", "program": "The DFT code, phono3py 4.13 and FourPhonon 1.3, with our own scripts for the force constants", "known_error": "In our test of r²SCAN near 300 K on 44 crystals that are bonded in three dimensions, it lay typically 13% above single crystals' measured values and 50% above polycrystals', and one in ten was off by a factor of 2."}, "notes": ["Sr and Ca are ordered here on sites with like surroundings, over which a real sample may mix them at random. The conductivity is the ordered model's. Scattering by disorder is left out, so the disordered alloy's may be several times lower, above all where it mixes unlike masses.", "The conductivity is a mean over directions, for the perfect lattice as it is at 0 K, whether or not that survives to this temperature.", "The force constants were fitted to the forces in 140 randomly displaced supercells, with Born charges found by perturbation theory with r²SCAN.", "The strongest bonds set the cubic forces' share, which says little of a loosely held atom.", "The carriers' medians are weighted by the heat that each mode carries, and that of the free path needn't be the product of the other two. These medians follow whichever modes still carry the heat, so more scattering can raise them.", "Branches are counted from the lowest at each wavevector.", "The phonons' mesh has 1,530 wavevectors, and a listed mode's share of the heat is that of all its equivalent wavevectors together. The modes nearest Γ also stand for the longer waves that the mesh misses, so their shares, and those of the lowest frequencies, depend on the mesh.", "Tunnelling between branches is in the conductivity, and is left out of the shares of the heat and of the medians.", "An element's sites are numbered in the order in which the structure lists them.", "Wavevectors q are in the reciprocal axes of the conventional cell. After ≡ comes the shortest equivalent one.", "The remaining notes are on the crystal's structure and ground state.", "The gap in r²SCAN is typically 20 to 30% too narrow, by our tests."], "structure": {"cell": {"a": 8.187, "b": 11.575, "c": 4.09}, "sites": [["Sr", "2a", 0, 0, 0], ["Ca", "2b", 0.5, 0, 0], ["Ca", "4f", 0.25, 0.25, 0.5], ["S", "4h", 0.259, 0, 0.5], ["S", "4i", 0, 0.2545, 0]], "relaxed_in": "r²SCAN", "starting_structure": "a calculated one from the Alexandria database"}, "values": {"conductivity_W_per_m_K": 10, "conductivity_by_axis_W_per_m_K": {"a": 10, "b": 8.9, "c": 12}, "isotopically_pure_conductivity_W_per_m_K": 11, "conductivity_in_100_nm_grains_W_per_m_K": 6.0, "conductivity_by_axis_within_one_100_nm_grain_W_per_m_K": {"a": 6.0, "b": 5.0, "c": 7.0}, "frequency_below_which_heat_is_carried_in_100_nm_grains_cm-1": {"50%": 108, "90%": 205}, "percent_of_heat_by_the_lowest_three_branches_in_100_nm_grains": 53, "lattice_thermal_diffusivity_mm2_per_s": 6.6, "isochoric_heat_capacity_MJ_per_m3_K": 1.59, "heat_carriers": {"median_free_path_nm": 41, "median_speed_km_per_s": 3.2, "median_lifetime_ps": 14, "percent_of_heat_capacity_that_carries_half_the_heat": 1.6}, "frequency_below_which_heat_is_carried_cm-1": {"50%": 72, "90%": 179}, "percent_of_heat_by_frequency_cm-1": {"0 to 25": 18, "25 to 50": 20, "50 to 75": 14, "75 to 100": 13, "100 to 125": 9, "125 to 150": 7, "150 to 175": 8, "175 to 200": 5, "200 to 225": 2, "over 225": 4}, "percent_of_heat_by_branch": {"1": 39, "2": 17, "3": 14, "4": 3, "5": 3, "6": 2, "7 to 24": 22}, "modes_that_carry_the_most_heat": [{"branch": 1, "at": "q = (1/9, 0, 1/17)", "equivalent_wavevectors": 4, "frequency_cm-1": 22, "speed_km_per_s": 3.3, "lifetime_ps": 410, "percent_of_heat": 3.6}, {"branch": 1, "at": "q = (1/9, 1/5, 1/17)", "equivalent_wavevectors": 8, "frequency_cm-1": 29, "speed_km_per_s": 3.3, "lifetime_ps": 200, "percent_of_heat": 3.5}, {"branch": 1, "at": "q = (1/9, 0, 0)", "equivalent_wavevectors": 2, "frequency_cm-1": 15, "speed_km_per_s": 3.4, "lifetime_ps": 610, "percent_of_heat": 3.1}, {"branch": 1, "at": "q = (0, 1/5, 0)", "equivalent_wavevectors": 2, "frequency_cm-1": 19, "speed_km_per_s": 3.3, "lifetime_ps": 450, "percent_of_heat": 3.0}, {"branch": 1, "at": "q = (0, 0, 1/17)", "equivalent_wavevectors": 2, "frequency_cm-1": 16, "speed_km_per_s": 3.4, "lifetime_ps": 500, "percent_of_heat": 2.8}, {"branch": 2, "at": "q = (1/9, 0, 1/17)", "equivalent_wavevectors": 4, "frequency_cm-1": 22, "speed_km_per_s": 3.3, "lifetime_ps": 300, "percent_of_heat": 2.7}, {"branch": 2, "at": "q = (0, 1/5, 0)", "equivalent_wavevectors": 2, "frequency_cm-1": 19, "speed_km_per_s": 3.3, "lifetime_ps": 380, "percent_of_heat": 2.6}, {"branch": 1, "at": "q = (1/9, 2/5, 1/17)", "equivalent_wavevectors": 8, "frequency_cm-1": 44, "speed_km_per_s": 3.2, "lifetime_ps": 85, "percent_of_heat": 1.1}], "heat_capacity_weighted_anharmonic_linewidth_percent_of_frequency": 0.85, "cubic_forces_at_classical_thermal_displacements_percent_of_harmonic": 18, "four_phonon_percent_of_heat_carrying_phonons_scattering": 11, "tunnelling_percent_of_conductivity": 2}, "ground_state": {"method": "r²SCAN", "program": "dft", "energy_above_hull_meV_per_atom": 15, "magnetic_order": "none"}, "notes_on_the_results": {"notes": ["The conductivity would be 19% higher without four-phonon scattering, and 1% lower in the relaxation-time approximation.", "Our own correction for the longest sound waves, which phono3py's mesh samples poorly, gives 10% of the conductivity.", "The grains' walls are taken to scatter every phonon. The conductivity in grains includes 0.22 W/(m K) of tunnelling, which was calculated again with the walls' scattering added to the modes' widths. The values by axis within one grain include tunnelling.", "By the fitted force constants, the lowest optical mode at Γ is 109 cm⁻¹, moving the atoms mostly along a, with 36% of its kinetic energy on Ca (34% on Ca2), 36% on Sr and 28% on S (22% on S2); and the lowest mode of the waves that double the cell, at the zone-boundary point q = (1, 0, 0) ≡ (0, 1, 0), is 75 cm⁻¹, moving the atoms mostly along c, with 59% of its kinetic energy on Sr, 26% on S (26% on S1) and 15% on Ca (15% on Ca1). A mode can be low because its atoms are heavy, so these shares needn't show which atom is held most loosely.", "A separate calculation of its harmonic spectrum, by frozen waves, found no imaginary mode at its own wavevectors."]}, "run_times": {"this_property": ["Drawing of randomly displaced supercells: 1 s on 4 vCPUs (AMD EPYC).", "r²SCAN single point, 68 runs: from 6 s (40 atoms, 2×2×2 k-mesh) to 23 s (40 atoms, 32 k-points) on 16 vCPUs (AMD EPYC), summing to 12 min.", "r²SCAN single point, 76 runs: from 9 s (24 atoms, 12 k-points) to 24 s (40 atoms, 6 k-points) on 4 vCPUs (AMD EPYC), summing to 19 min.", "r²SCAN DFPT permittivity and Born charges with their ground state (8 atoms, 80 k-points, further k-points of its own for the field's response): 13 s on 16 vCPUs (AMD EPYC).", "phono3py and FourPhonon, phonon Boltzmann transport with three-phonon scattering and randomly sampled four-phonon processes, after a fit of force constants to given forces (8 atoms, 1,530 three-phonon q-points): 6.5 min on 16 vCPUs (AMD EPYC).", "Together these used 6.2 vCPU-hours."]}}